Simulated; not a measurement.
{"fragment": "Ni", "formula": "Ni", "face": "Ni(111)", "about": "Part of a network of reactions for the thermal atomic layer deposition of Ni on itself. The slab was cut from the crystal at rev-vdW-DF2's lattice (a = 3.497 Å), and is 6.1 Å thick, with its lowest 50% of atoms held. It's a magnet in rev-vdW-DF2, with up to 0.7 μB on an atom, and the learned potentials that proposed its structures take no spin. In rev-vdW-DF2's tests of this slab with Cl, CO and an adatom, a finer k-mesh than the energies' moved an energy of adsorption by up to 0.01 eV (0.8%), a wider cell (where the site was the same) by 0.007 eV (0.4%), and more held layers by 0.01 eV (0.6%), where the percentages are of those energies' mean size. r²SCAN+rVV10 makes the clean slab a stronger magnet than rev-vdW-DF2 does (0.81 μB an atom against 0.65), and can stand apart on it: counted from CH₄ and H₂, it puts a C atom 0.48 eV higher, against at most 0.13 on the pure metals without spin.", "method": "Plane-wave PAW DFT. rev-vdW-DF2 made the structures and vibrations, from starts that learned potentials proposed, and r²SCAN+rVV10, optB88-vdW and RPBE are single points on those structures. optB88-vdW is close kin to rev-vdW-DF2, so their agreement shows little, and RPBE has no dispersion, so it binds large fragments too weakly. A star marks what is adsorbed. Each fragment is alone in its cell on a clean face, where a film that grows is crowded and rough. Energies are electronic, with no zero-point energy unless they say so. The slab is Ni64, with its lowest 32 atoms held, in a cell of 0.85 nm² by 20 Å, with a dipole correction. Its k-mesh is 2×2 shifted for structures and 3×3 shifted for energies, which are extrapolated from a Gaussian smearing of 0.2 eV. Each energy had a search for lower electronic states. rev-vdW-DF2's also tested for a magnet, and the other methods have spin only where it found one. Free molecules and solids were relaxed in rev-vdW-DF2 too, in cells and meshes of their own, and each method has one cutoff for them and the slab. Atoms count as bonded within 1.22 times the sum of their covalent radii plus 0.1 Å, and hollows of different stacking aren't told apart. Wavenumbers are with the slab held still, so by the reduced mass the stretch of a bond to one of its atoms is too low, by up to about half where that atom is much the lighter.", "search": "The learned potential PET-MAD relaxed 32 starts, which were made by docking it at random sites. Another learned potential relaxed 48 more starts. DFT relaxed 3 of the proposed structures.", "known_errors": ["Against 9 binding energies of H, O and small molecules on Ru, Rh and Ir, derived from measurements, the mean absolute error was 0.33 eV (29% of the mean size) in rev-vdW-DF2, 0.49 (43%) in r²SCAN+rVV10, 0.33 (29%) in optB88-vdW and 0.29 (25%) in RPBE. In rev-vdW-DF2, all of them were too strong. RPBE's error is mostly that of NH₃ and two alkanes, which it binds too weakly or not at all. In rev-vdW-DF2, 7 differences between them of over 0.2 eV (0.61 on average) were 25% off, and 100% had the right sign. So rev-vdW-DF2 missed our pass mark (0.2 eV and 25%, with differences under 50% off and 85% right in sign). Trends between faces are barely tested. No measured case had a halogen, a precursor or a large ligand, or was on Mo or a compound.", "A random 75 early fragments were searched again, about three times as hard and from another seed. In rev-vdW-DF2 that found a state over 0.1 eV lower (3% of a mean formation energy) in 6 of them, by at most 0.8 eV. The larger ones among them had had about 50 to 65 starts on PET-MAD, where later ones have 112."], "formation_energy_eV": {"reaction": "Ni(solid) → Ni*", "rev-vdW-DF2": 1.17, "r²SCAN+rVV10": 1.26, "optB88-vdW": 1.11, "RPBE": 1.05, "range": "0.21 eV, 18% of their mean size (0.15 eV without RPBE)", "signs": "agree"}, "in_rev-vdW-DF2": {"bonded": "Ni to 3 Ni", "bonds_to_the_slab_Å": {"Ni1–Ni(s)": [2.29, 2.29, 2.29]}, "bader_charge_e": 0.08, "work_function_eV": {"clean": 5.33, "with_it": 4.88}, "d_band_centre_of_the_bonded_atoms_when_clean_eV": -1.46, "moment_of_the_cell_μB": {"clean": 41.45, "with_it": 42.29}, "largest_move_of_a_slab_atom_Å": 0.04, "wavenumbers_cm-1": "104 105 220", "structure_Å": "Ni1 0.00 0.00 1.77; Ni(s) -1.26 0.73 0.01; Ni(s) 0.01 -1.46 0.01; Ni(s) 1.27 0.73 0.01"}, "run_times": ["a search for a fragment's poses with the learned potential PET-MAD (65 atoms): 49 s on 16 vCPUs (Intel Xeon).", "relaxations with a learned potential, and not DFT (65 atoms): 3 s on one shared H100.", "rev-vdW-DF2 relaxation of a slab, 4 runs (64 to 65 atoms): 78 to 189 s each on 16 vCPUs (AMD EPYC, Intel Xeon).", "rev-vdW-DF2 single point on a slab, with a search for lower electronic states, 3 runs (64 to 65 atoms): 79 to 169 s each on 16 vCPUs (AMD EPYC).", "r²SCAN+rVV10 single point on a slab, with a search for lower electronic states, 2 runs (64 to 65 atoms): 303 to 588 s each on 16 vCPUs (AMD EPYC, Intel Xeon).", "optB88-vdW single point on a slab, with a search for lower electronic states, 2 runs (64 to 65 atoms): 140 to 179 s each on 16 vCPUs (AMD EPYC).", "RPBE single point on a slab, with a search for lower electronic states, 2 runs (64 to 65 atoms): 94 to 141 s each on 16 vCPUs (AMD EPYC, Intel Xeon).", "rev-vdW-DF2 force constants of an adsorbate by finite differences in the DFT code (65 atoms): 169 s on 16 vCPUs (Intel Xeon)."]}